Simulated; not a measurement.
{"formula": "Ba2AlSiP", "space_group": "P2_1/m", "property": "relaxed structure and formation energy", "method": {"name": "r²SCAN+rVV10", "program": "dft"}, "notes": ["The hull is built from a list of measured and predicted phases of these elements, in the same method. Most of those were relaxed by a learned potential and then loosely by DFT, which in a few left the potential's cell as it was.", "A label such as Ba1 counts that element's sites, in the structure's order.", "Our list of phases has no other structure of this formula, so none was compared."], "caution": "Some of these results are doubtful; see the notes after them.", "structure": {"cell": {"a": 7.859, "b": 4.34, "c": 9.876, "beta": 107.37}, "sites": [["Ba", "2e", 0.1886, 0.25, 0.4067], ["Ba", "2e", 0.2297, 0.25, 0.9561], ["Al", "2e", 0.5164, 0.25, 0.7372], ["Si", "2e", 0.6547, 0.25, 0.2991], ["P", "2e", 0.8206, 0.25, 0.8242]], "relaxed_in": "r²SCAN+rVV10", "before_relaxation": {"source": "a calculated one from the Alexandria database", "space_group": "P2_1/m", "cell": {"a": 7.989, "b": 4.373, "c": 9.868, "beta": 106.93}, "sites": [["Ba", "2e", 0.1996, 0.25, 0.4103], ["Ba", "2e", 0.2275, 0.25, 0.9536], ["Al", "2e", 0.5212, 0.25, 0.7411], ["Si", "2e", 0.6479, 0.25, 0.2974], ["P", "2e", 0.8219, 0.25, 0.8243]]}}, "values": {"formation_energy_eV_per_atom": -0.771, "energy_above_hull_meV_per_atom": 80, "cohesive_energy_eV_per_atom": 4.08, "band_gap_eV": 0.36, "gap_is_direct": false, "least_direct_gap_eV": 0.59, "density_g_per_cm3": 3.73, "volume_Å3_per_atom": 32.15, "magnetic_order": "none", "dimensions_of_bonding": 3, "is_polar": false, "nearest_neighbours_Å": {"Al–P": 2.29, "Al–Si": 2.52, "Ba–P": 3.09}, "neighbours": {"Ba1": "2 P at 3.13 Å (88° apart), 3 Al (1 at 3.50 and 2 at 3.75 Å) and 4 Si (2 at 3.54, 1 at 4.01 and 1 at 4.11 Å)", "Ba2": "3 P (1 at 3.09 and 2 at 3.18 Å), 1 Al at 3.56 Å and 2 Si at 3.64 Å [1 more Si at 3.98 Å]", "Al": "1 P at 2.29 Å and 2 Si at 2.52 Å", "Si": "2 Al at 2.52 Å (119° apart) and 7 Ba at 3.54 to 4.11 Å", "P": "1 Al at 2.29 Å and 5 Ba (1 at 3.09, 2 at 3.13 and 2 at 3.18 Å) [PAlBa₅ octahedron, angles 86 to 96°]"}, "lowest_mixture_of_other_formulas": [{"formula": "Ba3AlP3", "space_group": "Cmce", "share_of_atoms": 0.467, "formation_energy_eV_per_atom": -1.251, "structure_is_from": "the Materials Project"}, {"formula": "BaAlSi", "space_group": "P-6m2", "share_of_atoms": 0.4, "formation_energy_eV_per_atom": -0.484, "structure_is_by_analogy": true}, {"formula": "BaSi", "space_group": "Cmcm", "share_of_atoms": 0.133, "formation_energy_eV_per_atom": -0.557, "structure_is_from": "the Materials Project"}], "energy_above_that_mixture_meV_per_atom": 80}, "notes_on_the_results": {"notes": ["DFT reaches this structure both by itself and after a learned potential has taken the relaxation's first steps. No distortion of lower symmetry was looked for, except any that an order of spins or orbitals brings, so the crystal may be unstable against one.", "With a gap as narrow as this crystal's, r²SCAN+rVV10 can put the wrong valley lowest, as it does in Ge.", "Through its 2 P, Ba1 shares an edge with 1 Ba, and corners with 6 Ba (Ba–P–Ba 88 to 172°). Through its 3 P, Ba2 shares edges with 3 Ba, and corners with 6 Ba (Ba–P–Ba 86 to 172°). That count leaves out Al and Si.", "The formation energy is relative to bcc Ba, fcc Al, diamond Si and black P (measured enthalpies usually start from red P or else from white P, which lies higher).", "No moments survive from a start with parallel spins.", "The band gap is indirect, from Γ to a point near k = (0.42, 0.44, −0.37). The least direct gap lies at Γ. Here k is in the reciprocal axes of the conventional cell.", "In r²SCAN+rVV10, a gap as narrow as this crystal's is often half the real one, or less."], "on_the_method": {"known_error": "On compounds with a large volume per atom in our tests, it missed measured formation enthalpies by 0.06 eV per atom and volumes by 1.7% on average. Its competing phases and elements may have used any of our builds. Put on one zero, their energies agreed within 0.13 meV per atom in nine of ten, but about one magnetic run in fifty ended in another state."}}, "run_times": {"relaxation_and_ground_state": ["The learned potential PET-MAD, first guess at the structure, which DFT may not use (10 atoms): 15 s on 4 vCPUs (AMD EPYC).", "r²SCAN+rVV10 single point, 4 runs (10 atoms): from 9 s (36 k-points, light settings) to 16 s (32 k-points, spin-polarised) on 4 vCPUs (AMD EPYC), summing to 54 s.", "r²SCAN+rVV10 single point (10 atoms, 120 k-points): 9 s on 16 vCPUs (AMD EPYC).", "r²SCAN+rVV10 relaxation, 2 runs (10 atoms): 8 s (32 k-points, 5 steps) and 10 s (60 k-points, 6 steps) on 16 vCPUs (AMD EPYC).", "r²SCAN+rVV10 single point with band energies, 3 runs (10 atoms, 72 k-points): from 7 s (bands at 25 k-points) to 10 s (bands at 137 k-points) on 16 vCPUs (AMD EPYC), summing to 24 s.", "r²SCAN+rVV10 single point with band energies (10 atoms, 72 k-points, bands at 15 k-points): 15 s on 4 vCPUs (AMD EPYC).", "Together these used 19 vCPU-minutes."]}}